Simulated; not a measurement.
{"formula": "NaAg2GeF8", "space_group": "P2/m", "property": "refractive index and optical absorption", "method": {"name": "r²SCAN+rVV10 by independent particles, moved to HSE06's gap, without excitons, local fields, phonons or spin–orbit coupling", "program": "dft", "known_error": "We have no test on magnets, and in our tests on 54 other crystals with direct gaps over 1.2 eV, it missed the refractive index measured below the gap by 3% on average."}, "notes": ["The onsets share the error of HSE06's gap. We have no test on such magnets, and in our tests on 44 magnetic insulators of 3d metals HSE06 missed the measured gap by 0.7 eV on average.", "The remaining notes are on the crystal's structure and ground state.", "Without a U, the gap in r²SCAN+rVV10 of a compound with moments on an open d shell can be several times too narrow.", "r²SCAN+rVV10 can choose the wrong magnetic order, or give one to a crystal that really has none."], "caution": "Some of these results are doubtful; see the notes after them.", "values": {"refractive_index_at_long_wavelengths": 1.87, "electronic_permittivity": 3.69, "refractive_index_at_589_nm": 1.19, "refractive_index_at_589_nm_by_polarisation": {"along b": 0.56, "at 6° from a": 1.48, "nearly perpendicular to the ab plane": 1.52}, "birefringence_at_long_wavelengths": 0.985, "birefringence_at_589_nm": 0.956, "abbe_number": null, "onset_of_direct_absorption_at_1_per_μm_eV": 1.28, "onset_above_band_gap_eV": 0.02, "onset_of_direct_absorption_at_10_per_μm_eV": 1.28, "direct_absorption_at_589_nm_per_μm": 1.8, "efficiency_of_an_ideal_solar_cell_0.5_μm_thick_by_direct_absorption_percent": 15.8}, "structure": {"cell": {"a": 4.849, "b": 6.799, "c": 5.084, "beta": 95.42}, "sites": [["Na", "1a", 0, 0, 0], ["Ag", "2l", 0.5, 0.2546, 0.5], ["Ge", "1b", 0, 0.5, 0], ["F", "2m", 0.3741, 0, 0.2651], ["F", "2n", 0.3278, 0.5, 0.214], ["F", "4o", 0.1251, 0.3097, 0.7986]], "relaxed_in": "r²SCAN+rVV10", "starting_structure": "a calculated one from the Alexandria database"}, "ground_state": {"method": "r²SCAN+rVV10", "program": "dft", "energy_above_hull_meV_per_atom": 57, "magnetic_order": "antiferromagnetic", "kind_of_order_is_decided_in_this_method": false}, "notes_on_the_results": {"notes": ["Every transition is moved up by 0.65 eV, which makes the least direct gap 1.28 eV, as in HSE06. That is also its band gap, to within 0.02 eV.", "The transition across r²SCAN+rVV10's least direct gap is weak: its Kane energy 2|p|²/m is 0.08 eV, as a mean over polarisations. No transition at that point up to 3.0 eV higher has a mean Kane energy of 1 eV. But absorption is strong just above that gap, so the transition across the least direct gap doesn't describe the edge.", "Some polarisation reaches 1 per μm at 1.28 eV, and at 1.86 eV all of them do, a spread of 0.58 eV. The first polarisation lies along b and the last along b, 0° apart. In between, the strongest absorption falls back to 0.00 per μm, at 1.42 eV.", "Up to 8 eV, the mean ε₂, smoothed by 0.1 eV, has peaks of 9.4 at 1.3 eV, 2.1 at 4.0 eV and 1.3 at 4.7 eV.", "Light of 589 nm lies above the direct gap, so the index there is the real part of a complex one, which we haven't tested and which can change fast with the wavelength. The mean index rises by 0.3856 from 656 to 486 nm, for an Abbe number of 0.5, which doesn't count, since the crystal absorbs at or near those wavelengths.", "The mean indices, the absorption, its onsets and the efficiency are from n and k averaged over the three principal polarisations, whose permittivities are the eigenvalues of the complex tensor. The electronic permittivity is the mean of those eigenvalues in the static limit, and so needn't be the mean index squared. At 589 nm the three polarisations have indices of 0.56, 1.49 and 1.51, and coefficients 4πk/λ of 1.8, 1.3 and 2.4 per μm. The onsets that are given for single polarisations are for linear ones, which needn't be these. Where the polarisations differ much, a real film or powder can be far from their mean, depending on its grains' size and orientation.", "Sunlight (AM1.5G) offers 37.2 mA/cm² above the band gap of 1.26 eV, of which a film 500 nm thick on a mirror, with no reflection at its front, absorbs 18.2. With only the radiative loss of a perfect absorber with that gap, a film's efficiency would be 15.8%. That is as uncertain as the absorption near the edge.", "At photon energies where a polarisation has a negative ε₁ and an ε₂ under 0.05, it reflects light and hardly absorbs it, so its k counts as zero in the absorption, the onsets and the efficiency. That holds for a uniform film, and for these smeared lines, which have no far tails. Lines with tails could absorb much of that light, and so could a film of very fine grains, unless all three ε₁ are negative. Counting that k would raise the efficiency from 15.8 to 24.0%. Part of the solar current comes from photon energies at which a polarisation has a negative ε₁, and a flat face would reflect over 90% of its light. Leaving those k out would lower the efficiency from 15.8 to 12.4%.", "The shift exceeds the gap that it corrects, so the strength of the absorption near the edge is uncertain. Where that absorption is strong, the index is uncertain too, even at long wavelengths. In a magnet one shift for all transitions is crude, and those within an ion's own shell, which colour many such crystals, are missing.", "The remaining notes are on the crystal's structure and ground state.", "The crystal's relaxation moved far from the starting structure.", "The magnetic order is undecided, since the lowest states are too close to rank with confidence.", "The gap depends on the order: in r²SCAN+rVV10 and on the same k-points, another state, with a net moment of 1.0 μB per formula unit, has a gap that is 0.20 eV narrower."]}, "run_times": {"this_property": ["HSE06 single point with band energies (24 atoms, 3×3×3 k-mesh, bands at 6 k-points, spin-polarised): 76 s on 16 vCPUs (Intel Xeon).", "r²SCAN+rVV10 single point with independent-particle optics (24 atoms, 128 k-points, 189 bands, k·p interpolation between the k-points, spin-polarised): 68 s on 16 vCPUs (Intel Xeon).", "r²SCAN+rVV10 single point with independent-particle optics (24 atoms, 128 k-points, 1 k-point for the optics, 31 empty bands, spin-polarised): 47 s on 16 vCPUs (Intel Xeon).", "Together these used 51 vCPU-minutes."]}}